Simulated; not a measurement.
{"formula": "Zn4Si2O7(OH)2·H2O", "space_group": "Imm2", "property": "the elastic constants, and the bulk, shear and Young's moduli, in a hybrid", "method": {"name": "small strains in a hybrid, starting from the crystal as relaxed in r²SCAN0", "program": "dft", "run_in": "r²SCAN0", "in_general": "The crystal is strained slightly along each independent direction, in the hybrid that relaxed it and its own magnetic order. Each cell's atoms are relaxed on a coarse k-mesh, and r²SCAN's change of stress on a fine one corrects for that, except in a magnetic or correlated insulator, or where a strain nearly closes r²SCAN's gap. The moduli are Hill's means at 0 K. The DFT code relaxes the crystal and each strained cell's atoms, and gives the stresses. Our own scripts combine them and fit the constants."}, "structure": {"cell": {"a": 8.396, "b": 10.67, "c": 5.074}, "sites": [["Zn", "8e", 0.2025, 0.1628, 0], ["H", "4c", 0.3769, 0, 0.1732], ["H", "4c", 0.4112, 0, 0.6487], ["Si", "4d", 0, 0.1466, 0.507], ["O", "2a", 0, 0, 0.592], ["O", "2b", 0, 0.5, 0.0289], ["O", "4c", 0.3028, 0, 0.0295], ["O", "4d", 0, 0.1651, 0.1921], ["O", "8e", 0.1592, 0.2062, 0.6344]], "relaxed_in": "r²SCAN0", "starting_structure": "a measured one from the Crystallography Open Database"}, "values": {"bulk_modulus_in_GPa": null, "shear_modulus_in_GPa": null, "Young's_modulus_in_GPa": null}, "notes_on_the_results": {"notes": ["There are no elastic constants in r²SCAN0. The strained cells are first relaxed in r²SCAN, from the hybrid's structure. There a strain of about 1% moves atoms by up to 0.32 Å, too far for the stresses to be taken as linear in it. So in that functional, and at that lattice, the crystal is very soft along that motion, or unstable."]}, "run_times": {"this_calculation": ["r²SCAN relaxation in a fixed cell for the elastic constants, 7 runs (20 atoms, 96 k-points): from 38 s (7 steps) to 5.8 min (20 steps) on 16 vCPUs, summing to 16 min."]}}